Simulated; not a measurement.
{"formula": "KAgMoBr6", "space_group": "C2/c", "property": "refractive index and optical absorption", "method": {"name": "r²SCAN+U+rVV10 by independent particles, moved to HSE06's gap, without excitons, local fields, phonons or spin–orbit coupling", "program": "dft", "known_error": "We have no test on magnets, and in our tests on 54 other crystals with direct gaps over 1.2 eV, it missed the refractive index measured below the gap by 3% on average."}, "notes": ["In a magnet one shift for all transitions is crude, and those within an ion's own shell, which colour many such crystals, are missing.", "The onsets share the error of HSE06's gap. In our one test on a magnet of a 4d or 5d metal HSE06's gap was about 2 eV wider than the measured one, and in 44 magnetic insulators of 3d metals it missed by 0.7 eV on average.", "The remaining notes are on the crystal's structure and ground state.", "r²SCAN+U+rVV10 can choose the wrong magnetic order, or give one to a crystal that really has none."], "caution": "Some of these results are doubtful; see the notes after them.", "values": {"refractive_index_at_long_wavelengths": 2.3, "electronic_permittivity": 5.27, "refractive_index_at_589_nm": 1.89, "refractive_index_at_589_nm_by_polarisation": {"at 35° from a": 1.71, "at 33° from c": 1.83, "along b": 2.15}, "birefringence_at_long_wavelengths": 0.518, "birefringence_at_589_nm": 0.436, "abbe_number": null, "onset_of_direct_absorption_at_1_per_μm_eV": 0.73, "onset_above_band_gap_eV": 0.11, "onset_of_direct_absorption_at_10_per_μm_eV": 1.24, "direct_absorption_at_589_nm_per_μm": 10, "efficiency_of_an_ideal_solar_cell_0.5_μm_thick_by_direct_absorption_percent": 18.3}, "structure": {"cell": {"a": 7.112, "b": 11.626, "c": 14.016, "beta": 92.12}, "sites": [["K", "4a", 0, 0, 0], ["Ag", "4e", 0, 0.3239, 0.25], ["Mo", "4e", 0, 0.6598, 0.25], ["Br", "8f", 0.1287, 0.4911, 0.3614], ["Br", "8f", 0.1595, 0.1961, 0.8672], ["Br", "8f", 0.1936, 0.1666, 0.3481]], "relaxed_in": "r²SCAN+U+rVV10 (U = 2.7 eV on Mo)", "starting_structure": "a calculated one from the Alexandria database"}, "ground_state": {"method": "r²SCAN+U+rVV10", "program": "dft", "energy_above_hull_meV_per_atom": 59, "magnetic_order": "antiferromagnetic"}, "notes_on_the_results": {"notes": ["Every transition is moved up by 0.28 eV, which makes the least direct gap 0.62 eV, as in HSE06. That is also its band gap.", "The transition across r²SCAN+U+rVV10's least direct gap is forbidden or nearly so: its Kane energy 2|p|²/m is under 0.01 eV. No transition at that point up to 3.0 eV higher has a mean Kane energy of 1 eV.", "Some polarisation reaches 1 per μm at 0.71 eV, and each has done so by 0.81 eV. But they don't all reach it at once until 1.17 eV.", "Up to 8 eV, the mean ε₂, smoothed by 0.1 eV, has peaks of 3.1 at 1.2 eV, 1.1 at 3.7 eV, 4.0 at 5.6 eV and 3.0 at 6.8 eV.", "Light of 589 nm lies above the direct gap, so the index there is the real part of a complex one, which we haven't tested and which can change fast with the wavelength. The mean index doesn't rise from 656 nm to 486, where it is 1.88 and 1.65, so it has no Abbe number.", "Sunlight (AM1.5G) offers 61.5 mA/cm² above the band gap of 0.62 eV, of which a film 500 nm thick on a mirror, with no reflection at its front, absorbs 57.1. With only the radiative loss of a perfect absorber with that gap, a film's efficiency would be 18.3%.", "Where absorption is strong near so narrow a direct gap, a small error in that gap changes the index greatly, even at long wavelengths. So the index, the permittivity and any birefringence may be far off.", "The remaining notes are on the crystal's structure and ground state.", "The crystal's relaxation began in space group P-31c with 18 atoms in the primitive cell, and didn't keep that symmetry.", "Against the structure on which the magnetic orders were first compared, the lowest one's relaxation strains the crystal by up to 3.9% and shifts atoms by up to 0.24 Å.", "The gap in r²SCAN+U+rVV10 may be too narrow, but a U on Mo or W can also open a gap in a crystal that is really a metal."]}, "run_times": {"this_property": ["HSE06 single point with band energies, 2 runs (36 atoms, 4 k-points, bands at 7 k-points, spin-polarised): 93 s to 1.8 min each on 32 vCPUs (Intel Xeon).", "PBEsol+U single point, 6 runs (36 atoms, 4 k-points, spin-polarised): 27 to 42 s each on 4 vCPUs (Intel Xeon), summing to 3.6 min.", "PBEsol+U search for the lowest filling of the orbitals (36 atoms, 4 k-points, spin-polarised, light settings): 39 s on 4 vCPUs (Intel Xeon).", "r²SCAN+U+rVV10 single point with independent-particle optics (36 atoms, 96 k-points, 387 bands, k·p interpolation between the k-points, spin-polarised): 5.0 min on 16 vCPUs (AMD EPYC).", "r²SCAN+U+rVV10 single point with independent-particle optics (36 atoms, 96 k-points, 1 k-point for the optics, 67 empty bands, spin-polarised): 5.7 min on 16 vCPUs (Intel Xeon).", "Together these used 4.9 vCPU-hours."]}}